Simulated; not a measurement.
{"material": "monolayer MoSe₂ on CuZn(110)", "family": "contacts to monolayer semiconductors", "design": {"channel": "MoSe2", "contact": "CuZn", "face": null}, "system": "monolayer MoSe₂ on CuZn(110)", "channel": "MoSe₂", "contact": "CuZn", "contact_structure": "B2", "contact_face": "(110)", "method": "One unstrained sheet on a slab of the contact, relaxed in r²SCAN+rVV10 by our DFT code, with 0.1 eV of Gaussian smearing, from a structure that the learned potential PET-MAD had chosen and relaxed. The free sheet's HSE06 band edges, with spin–orbit shifts from r²SCAN in VASP, are placed by the electrostatic potential at the sheet's innermost atoms. The values are the cells' weighted mean.", "check_against_measurements": {"summary": "Against published spectra of 18 monolayers on clean conductors (such as those of Bruix et al.), hole barriers were 0.20 eV off (root mean square, and 0.64 at worst), and the change from one channel to another 0.13 eV off, while three monolayer transistors' electron barriers (Xing et al. and Liu et al.) were 0.16 to 0.63 eV under the calculated ones. The change from one contact to another is much less sure: in those spectra it was 0.23 eV off, no better than predicting no change (0.20), and in devices, mostly of thicker flakes that were calculated as one sheet, it was 0.34 eV off against 0.42, a gain that rests on one laboratory's series, with only 5 of 14 large calculated changes measured at half their size or more. One more measured contact gave no result, as its relaxation didn't settle. A later comparison, with one spectrum each of MoSSe, WSSe, PtTe₂, phosphorene, arsenene and PbI₂ (such as that of Sakano et al.), was worse: their hole barriers were 0.38 eV off (0.73 for phosphorene), and a change of channel 0.41 eV, against 0.73 for predicting none. Beyond those, only the dichalcogenides of Mo and W, PtSe₂, InSe and GaSe were compared. The other properties, the metallic compounds and most of the other contacts weren't.", "properties": {"electron barrier": {"bar": "missed, with an error of 0.23 eV in a change of contact in spectra, against 0.20 for predicting no change, though it met the bar in devices and, over all the spectra, for a change of channel", "least_change_taken_as_resolved": "0.45 eV"}, "hole barrier": {"bar": "missed, with an error of 0.23 eV in a change of contact in spectra, against 0.20 for predicting no change, though it met the bar in devices and, over all the spectra, for a change of channel", "least_change_taken_as_resolved": "0.45 eV"}}, "failed": {"a barrier's change between two contacts, against spectra": "an error in a change of 0.23 eV, against a bar of 0.40 and 0.20 for predicting no change, though it beat that against devices"}}, "limits": "This is an ideal, clean and static contact to an undoped sheet, unlike a metal that is evaporated straight onto one. The free sheet's edges are moved rigidly, which leaves out the contact's screening of the gap and the mixing of their states. Barriers read from transistors can be far lower. Only pure Fe, Co and Ni have spin, and no charge density wave is looked for, though a contact's free top layer can relax into one. The sheet can shift one thin slab's work function by up to about 0.3 eV.", "caution": "Some of these results are doubtful; see the notes after them.", "definitions": "The electron barrier is the sheet's conduction edge less the Fermi level, and the hole barrier the Fermi level less its valence edge. The spacing is between the two facing planes of atoms. The work of separation parts the two without letting either relax.", "free_sheet": {"structure": "2H", "lattice_A": [3.304, 3.304], "ionisation_energy_eV": 5.622, "electron_affinity_eV": 3.817}, "values": {"electron_barrier_eV": 0.594, "hole_barrier_eV": 1.211, "work_function_of_slab_underside_eV": 4.821, "vacuum_level_change_on_adding_sheet_eV": -0.41, "rigid_work_of_separation_J_per_m2": 0.707, "spacing_between_outer_planes_A": 2.615}, "cells": [{"contact_thickness": "5 planes", "contact_strains": [0.0049, -0.0154], "area_A2": 47.26, "weight": 0.5, "values": {"electron_barrier_eV": 0.588, "hole_barrier_eV": 1.217, "work_function_of_slab_underside_eV": 4.742, "vacuum_level_change_on_adding_sheet_eV": -0.338, "rigid_work_of_separation_J_per_m2": 0.721, "spacing_between_outer_planes_A": 2.619}, "largest_force_eV_per_A": 0.024, "structure_from_learned_potential": {"cell_A": [[0.0, 5.722, 0.0], [-8.259, -2.861, 0.0], [0.0, 0.0, 28.646]], "symbols": ["Mo", "Se", "Se", "Mo", "Se", "Se", "Mo", "Se", "Se", "Mo", "Se", "Se", "Mo", "Se", "Se", "Zn", "Zn", "Zn", "Zn", "Cu", "Cu", "Cu", "Cu", "Zn", "Zn", "Zn", "Zn", "Cu", "Cu", "Cu", "Cu", "Zn", "Zn", "Zn", "Zn", "Cu", "Cu", "Cu", "Cu", "Zn", "Zn", "Zn", "Zn", "Cu", "Cu", "Cu", "Cu", "Zn", "Zn", "Zn", "Zn", "Cu", "Cu", "Cu", "Cu"], "positions_A": [[-6.632, 5.277, 19.986], [-6.629, 7.191, 21.64], [-6.618, 7.18, 18.332], [-3.339, 5.278, 19.973], [-3.33, 7.18, 21.645], [-3.302, 7.181, 18.33], [-4.969, 8.14, 19.973], [-4.98, 10.042, 21.646], [-5.003, 10.042, 18.329], [-0.024, 5.28, 19.972], [-0.025, 7.18, 21.646], [-0.024, 7.192, 18.348], [-1.677, 8.139, 19.987], [-1.68, 10.052, 21.641], [-1.688, 10.041, 18.333], [0.001, 0.023, 15.455], [-4.132, 0.003, 15.447], [0.001, 2.84, 15.462], [-4.125, 2.862, 15.448], [-2.103, 1.426, 15.777], [-6.226, 1.433, 15.808], [-2.033, 4.294, 15.808], [-6.152, -1.434, 15.778], [-6.194, 2.861, 13.718], [-2.065, 0.0, 13.718], [-6.194, 0.0, 13.718], [-2.065, 2.861, 13.718], [0.0, 1.43, 13.29], [-4.13, 1.43, 13.29], [0.0, 4.292, 13.29], [-4.13, -1.43, 13.29], [-4.13, 2.861, 11.22], [0.0, 0.0, 11.22], [-4.13, 0.0, 11.22], [0.0, 2.861, 11.22], [-6.194, -1.43, 11.632], [-2.065, 1.43, 11.632], [-6.194, 1.43, 11.632], [-2.065, 4.292, 11.632], [-2.065, 2.861, 9.486], [-6.194, 2.861, 9.486], [-2.065, 0.0, 9.486], [-6.194, 0.0, 9.486], [-4.13, -1.43, 9.112], [0.0, 1.43, 9.112], [-4.13, 1.43, 9.112], [0.0, 4.292, 9.112], [0.0, 2.861, 7.0], [-4.13, 2.861, 7.0], [0.0, 0.0, 7.0], [-4.13, 0.0, 7.0], [-2.065, 4.292, 7.386], [-6.194, -1.43, 7.386], [-2.065, 1.43, 7.386], [-6.194, 1.43, 7.386]]}, "structure_after_dft": {"cell_A": [[0.0, 5.722, 0.0], [-8.259, -2.861, 0.0], [0.0, 0.0, 28.646]], "symbols": ["Mo", "Se", "Se", "Mo", "Se", "Se", "Mo", "Se", "Se", "Mo", "Se", "Se", "Mo", "Se", "Se", "Zn", "Zn", "Zn", "Zn", "Cu", "Cu", "Cu", "Cu", "Zn", "Zn", "Zn", "Zn", "Cu", "Cu", "Cu", "Cu", "Zn", "Zn", "Zn", "Zn", "Cu", "Cu", "Cu", "Cu", "Zn", "Zn", "Zn", "Zn", "Cu", "Cu", "Cu", "Cu", "Zn", "Zn", "Zn", "Zn", "Cu", "Cu", "Cu", "Cu"], "positions_A": [[-6.628, 5.31, 19.915], [-6.62, 7.227, 21.557], [-6.604, 7.212, 18.24], [-3.333, 5.315, 19.902], [-3.319, 7.217, 21.566], [-3.29, 7.219, 18.224], [-4.959, 8.177, 19.902], [-4.973, 10.078, 21.567], [-5.004, 10.081, 18.224], [-0.016, 5.318, 19.896], [-0.017, 7.213, 21.573], [-0.017, 7.234, 18.235], [-1.665, 8.171, 19.914], [-1.671, 10.088, 21.556], [-1.687, 10.074, 18.241], [-0.001, 0.031, 15.453], [-4.141, 0.003, 15.456], [-0.001, 2.831, 15.475], [-4.119, 2.861, 15.453], [-2.108, 1.415, 15.744], [-6.236, 1.438, 15.791], [-2.03, 4.3, 15.791], [-6.149, -1.445, 15.747], [-6.194, 2.861, 13.712], [-2.065, 0.0, 13.712], [-6.194, 0.0, 13.712], [-2.065, 2.861, 13.712], [0.0, 1.43, 13.339], [-4.13, 1.43, 13.339], [0.0, 4.292, 13.339], [-4.13, -1.43, 13.339], [-4.13, 2.861, 11.283], [0.0, 0.0, 11.283], [-4.13, 0.0, 11.283], [0.0, 2.861, 11.283], [-6.194, -1.43, 11.639], [-2.065, 1.43, 11.639], [-6.194, 1.43, 11.639], [-2.065, 4.292, 11.639], [-2.065, 2.861, 9.502], [-6.194, 2.861, 9.502], [-2.065, 0.0, 9.502], [-6.194, 0.0, 9.502], [-4.13, -1.43, 9.205], [0.0, 1.43, 9.205], [-4.13, 1.43, 9.205], [0.0, 4.292, 9.205], [0.0, 2.861, 7.111], [-4.13, 2.861, 7.111], [0.0, 0.0, 7.111], [-4.13, 0.0, 7.111], [-2.065, 4.292, 7.433], [-6.194, -1.43, 7.433], [-2.065, 1.43, 7.433], [-6.194, 1.43, 7.433]]}}, {"contact_thickness": "6 planes", "contact_strains": [0.0049, -0.0154], "area_A2": 47.26, "weight": 0.5, "values": {"electron_barrier_eV": 0.601, "hole_barrier_eV": 1.204, "work_function_of_slab_underside_eV": 4.9, "vacuum_level_change_on_adding_sheet_eV": -0.481, "rigid_work_of_separation_J_per_m2": 0.693, "spacing_between_outer_planes_A": 2.61}, "largest_force_eV_per_A": 0.029, "structure_from_learned_potential": {"cell_A": [[0.0, 5.722, 0.0], [-8.259, -2.861, 0.0], [0.0, 0.0, 30.54]], "symbols": ["Mo", "Se", "Se", "Mo", "Se", "Se", "Mo", "Se", "Se", "Mo", "Se", "Se", "Mo", "Se", "Se", "Zn", "Zn", "Zn", "Zn", "Cu", "Cu", "Cu", "Cu", "Zn", "Zn", "Zn", "Zn", "Cu", "Cu", "Cu", "Cu", "Zn", "Zn", "Zn", "Zn", "Cu", "Cu", "Cu", "Cu", "Zn", "Zn", "Zn", "Zn", "Cu", "Cu", "Cu", "Cu", "Zn", "Zn", "Zn", "Zn", "Cu", "Cu", "Cu", "Cu", "Zn", "Zn", "Zn", "Zn", "Cu", "Cu", "Cu", "Cu"], "positions_A": [[-14.88, 2.41, 21.88], [-14.877, 4.323, 23.535], [-14.865, 4.312, 20.225], [-11.586, 2.41, 21.867], [-11.577, 4.313, 23.539], [-11.551, 4.313, 20.225], [-13.217, 5.272, 21.867], [-13.228, 7.174, 23.54], [-13.25, 7.174, 20.225], [-8.272, 2.411, 21.866], [-8.273, 4.312, 23.54], [-8.271, 4.325, 20.243], [-9.924, 5.272, 21.88], [-9.927, 7.184, 23.536], [-9.936, 7.173, 20.225], [0.001, 0.022, 17.368], [-4.133, 0.002, 17.361], [0.0, 2.842, 17.373], [-4.125, 2.863, 17.361], [-2.102, 1.425, 17.654], [-6.225, 1.434, 17.694], [-2.034, 4.295, 17.692], [-6.156, -1.435, 17.654], [-6.194, 2.861, 15.596], [-2.065, 0.0, 15.596], [-6.194, 0.0, 15.596], [-2.065, 2.861, 15.596], [0.0, 1.43, 15.22], [-4.13, 1.43, 15.22], [0.0, 4.292, 15.22], [-4.13, -1.43, 15.22], [-4.13, 2.861, 13.166], [0.0, 0.0, 13.166], [-4.13, 0.0, 13.166], [0.0, 2.861, 13.166], [-6.194, -1.43, 13.502], [-2.065, 1.43, 13.502], [-6.194, 1.43, 13.502], [-2.065, 4.292, 13.502], [-2.065, 2.861, 11.358], [-6.194, 2.861, 11.358], [-2.065, 0.0, 11.358], [-6.194, 0.0, 11.358], [-4.13, -1.43, 11.079], [0.0, 1.43, 11.079], [-4.13, 1.43, 11.079], [0.0, 4.292, 11.079], [0.0, 2.861, 9.033], [-4.13, 2.861, 9.033], [0.0, 0.0, 9.033], [-4.13, 0.0, 9.033], [-2.065, 4.292, 9.257], [-6.194, -1.43, 9.257], [-2.065, 1.43, 9.257], [-6.194, 1.43, 9.257], [-6.194, 0.0, 7.027], [-2.065, 2.861, 7.027], [-6.194, 2.861, 7.027], [-2.065, 0.0, 7.027], [0.0, 4.292, 7.0], [-4.13, -1.43, 7.0], [0.0, 1.43, 7.0], [-4.13, 1.43, 7.0]]}, "structure_after_dft": {"cell_A": [[0.0, 5.722, 0.0], [-8.259, -2.861, 0.0], [0.0, 0.0, 30.54]], "symbols": ["Mo", "Se", "Se", "Mo", "Se", "Se", "Mo", "Se", "Se", "Mo", "Se", "Se", "Mo", "Se", "Se", "Zn", "Zn", "Zn", "Zn", "Cu", "Cu", "Cu", "Cu", "Zn", "Zn", "Zn", "Zn", "Cu", "Cu", "Cu", "Cu", "Zn", "Zn", "Zn", "Zn", "Cu", "Cu", "Cu", "Cu", "Zn", "Zn", "Zn", "Zn", "Cu", "Cu", "Cu", "Cu", "Zn", "Zn", "Zn", "Zn", "Cu", "Cu", "Cu", "Cu", "Zn", "Zn", "Zn", "Zn", "Cu", "Cu", "Cu", "Cu"], "positions_A": [[-14.874, 2.445, 21.781], [-14.868, 4.364, 23.422], [-14.85, 4.349, 20.103], [-11.58, 2.452, 21.77], [-11.566, 4.354, 23.434], [-11.538, 4.357, 20.093], [-13.206, 5.313, 21.77], [-13.22, 7.216, 23.434], [-13.248, 7.217, 20.092], [-8.263, 2.455, 21.762], [-8.263, 4.35, 23.439], [-8.263, 4.371, 20.104], [-9.912, 5.306, 21.781], [-9.917, 7.225, 23.422], [-9.935, 7.21, 20.104], [0.001, 0.028, 17.366], [-4.14, 0.002, 17.369], [-0.002, 2.834, 17.386], [-4.12, 2.863, 17.37], [-2.104, 1.415, 17.573], [-6.231, 1.434, 17.639], [-2.03, 4.298, 17.639], [-6.156, -1.444, 17.572], [-6.194, 2.861, 15.54], [-2.065, 0.0, 15.54], [-6.194, 0.0, 15.54], [-2.065, 2.861, 15.54], [0.0, 1.43, 15.284], [-4.13, 1.43, 15.284], [0.0, 4.292, 15.284], [-4.13, -1.43, 15.284], [-4.13, 2.861, 13.256], [0.0, 0.0, 13.256], [-4.13, 0.0, 13.256], [0.0, 2.861, 13.256], [-6.194, -1.43, 13.46], [-2.065, 1.43, 13.46], [-6.194, 1.43, 13.46], [-2.065, 4.292, 13.46], [-2.065, 2.861, 11.338], [-6.194, 2.861, 11.338], [-2.065, 0.0, 11.338], [-6.194, 0.0, 11.338], [-4.13, -1.43, 11.215], [0.0, 1.43, 11.215], [-4.13, 1.43, 11.215], [0.0, 4.292, 11.215], [0.0, 2.861, 9.184], [-4.13, 2.861, 9.184], [0.0, 0.0, 9.184], [-4.13, 0.0, 9.184], [-2.065, 4.292, 9.246], [-6.194, -1.43, 9.246], [-2.065, 1.43, 9.246], [-6.194, 1.43, 9.246], [-6.194, 0.0, 7.077], [-2.065, 2.861, 7.077], [-6.194, 2.861, 7.077], [-2.065, 0.0, 7.077], [0.0, 4.292, 7.176], [-4.13, -1.43, 7.176], [0.0, 1.43, 7.176], [-4.13, 1.43, 7.176]]}}], "notes_on_the_results": {"notes": ["some of the sheet's atoms lie about a bond's length from the contact's, so mixed states may lie in its gap"]}, "run_times": ["starting structure from the learned potential PET-MAD, 2 runs (55 to 63 atoms): 31 to 68 s each on 16 vCPUs (AMD EPYC, Intel Xeon).", "r²SCAN+rVV10 relaxation in our DFT code, 2 runs (55 to 63 atoms): 206 to 766 s each on 16 vCPUs (AMD EPYC, Intel Xeon).", "r²SCAN+rVV10 single point in our DFT code, 2 runs (55 to 63 atoms): 173 to 205 s each on 16 vCPUs (AMD EPYC).", "r²SCAN+rVV10 single points on the whole and its two parts in our DFT code, 2 runs (55 to 63 atoms): 115 to 223 s each on 16 vCPUs (AMD EPYC)."]}